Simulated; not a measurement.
{"material": "amorphous SiO₂/largely crystalline HfO₂ with an oxide layer of Ce", "family": "dipole layers between amorphous silica and largely crystalline hafnia", "design": {"dopant": "Ce", "codopant": null, "share": 50}, "added_cations_1e14_per_cm2": {"Ce": 7.26}, "method": "Learned potentials made this structure. NEP89 quenched the two films, and PET-MAD relaxed them, and then, with every mass set to 25 u, melted the middle of the stack at 5000 K, held it at 3200 K for 4.5 ps, cooled it to 1400 K in 9 ps and then to 100 K, and relaxed it. r²SCAN at 500 eV (PAW, Γ point, dipole correction) then relaxed it for up to 12 steps, towards 0.12 eV/Å. Atoms tagged 0 stayed where the potentials put them, and those tagged 2 moved as one body. The undoped stacks' and crystalline oxides' values were calculated beforehand in the DFT code, with the same PAW files. A threshold shift is the vacuum step of a blank, which is the same stack with a layer of HfO₂, less this stack's.", "check_against_measurements": "This method missed its check: for six elements, differences between mean shifts were 0.32 V off, where 0.25 was allowed and predicting no change gives 0.44. That supports a large change's direction, and not its size. The other quantities are unchecked. No measured shift was compared for Ce.", "limits": "There is no silicon channel, gate metal or fixed charge, and the layer was put at the interface by hand. The potentials have no explicit long-range electrostatics. PET-MAD's energies favour large dipoles more than r²SCAN's do, so it probably exaggerates differences between layers. The slab's free faces can set its gap. The melt's height is fixed by an assumed volume for each oxide, which the added thickness mostly repeats.", "note": "This is one small glass. Its step scatters from glass to glass by 0.6 to 1.2 V, depending on the layer, so only the mean of many is a prediction. A state's shares are as the DFT code divides it among the atoms, and another division would give other shares.", "zero_of_the_shifts": "The blank only adds HfO₂ to HfO₂, which should shift nothing, yet its vacuum step lies 0.26 ± 0.05 V from that of the stack with no layer, for an unknown cause. So the zero of these shifts is unsure by about that much, and those from the blank were mostly more negative than the measured ones.", "threshold_shift_of_all_cells_V": {"mean": -0.481, "standard_error": 0.057, "cells": 124, "mean_from_the_stack_with_no_layer": -0.22}, "r2SCAN": {"vacuum_step_hafnia_less_silica_eV": -1.199, "slab_gap_eV": 1.77, "highest_filled_state_shares": {"O": 0.91, "Si": 0.01, "Hf": 0.01, "Ce": 0.07}, "lowest_empty_state_shares": {"O": 0.04, "Si": 0.0, "Hf": 0.0, "Ce": 0.96}, "threshold_shift_V": 0.224, "largest_force_left_eV_per_angstrom": 0.033, "dopants": {"Ce": {"effective_coordination_number": 5.14, "oxygen_bond_angstrom": 2.23, "share_of_its_oxygens_on_Si": 0.51, "share_of_its_oxygens_on_Hf": 0.51}}, "Si_O_Si_bridges": 40, "oxygens_on_one_Si": 17, "O_O_bonds": 0}, "structure_from_the_learned_potentials": {"cell_angstrom": [10.5, 10.5, 30.0], "elements": "O O O O O O Si O Si Si Si O O O O O Si Si Si O O O O O O Si Si Si O O O Si O O O O Si O O O O Si O O O O Si Si O O Si Si O O Si O O O O O Si Si Si Si O O O Si O O O Si O O Hf O O Hf O Hf O O O Hf O Hf O O O O Hf O Hf Hf Hf Hf O O O O O O Hf O O O Hf O Hf O O O O Hf O O Hf Hf O O O Hf O O Hf O Hf O O O Hf Hf O O O Hf Hf O O O O Hf O O O O O Ce O O O Ce O Ce O Ce Ce O O Ce O O Ce O O O O Ce", "tags": "101110011011010001010010011000100001011110010000100011110011111001010101211122122221221112212111211211222111121122221212211221122111221221112221111111111111111111111111", "positions_angstrom": [[8.181, 2.237, 10.524], [5.072, 6.774, 6.734], [3.694, 7.515, 10.344], [8.292, 4.113, 12.133], [9.407, 1.049, 16.35], [7.881, 7.636, 6.396], [1.552, 8.604, 6.739], [6.68, 8.451, 11.139], [3.163, 6.025, 9.953], [4.148, 9.952, 6.571], [7.218, 9.973, 11.252], [0.306, 8.17, 12.152], [2.979, 3.093, 6.641], [9.007, 6.461, 12.407], [3.766, 5.393, 8.463], [9.77, 1.144, 8.828], [4.413, 2.364, 6.872], [9.951, 7.34, 13.376], [8.202, 1.289, 9.232], [1.515, 6.3, 9.958], [1.189, 4.68, 8.222], [5.832, 3.13, 6.564], [10.365, 2.241, 12.191], [2.469, 7.542, 7.603], [9.342, 5.638, 5.675], [4.291, 7.277, 14.376], [3.224, 1.088, 15.587], [9.357, 4.074, 6.122], [6.7, 7.83, 8.588], [0.802, 9.751, 7.602], [9.78, 5.039, 10.179], [0.252, 5.694, 9.084], [4.373, 0.968, 6.024], [9.897, 6.681, 8.083], [2.63, 5.498, 6.14], [7.386, 6.007, 10.41], [3.447, 0.871, 9.025], [7.408, 10.46, 9.716], [0.558, 9.759, 10.141], [3.671, 4.978, 11.092], [8.993, 8.066, 10.055], [7.42, 2.819, 6.844], [1.883, 1.278, 8.842], [4.212, 5.851, 13.606], [0.444, 3.66, 6.034], [4.423, 2.023, 8.46], [1.805, 4.212, 6.766], [0.62, 0.262, 8.842], [0.297, 6.481, 14.42], [3.784, 10.035, 8.164], [9.432, 7.019, 6.543], [6.34, 7.835, 7.01], [3.108, 9.978, 15.973], [0.89, 6.296, 18.662], [7.412, 7.565, 9.996], [1.025, 5.002, 20.771], [8.34, 2.939, 5.436], [7.462, 1.465, 7.777], [6.169, 6.649, 18.534], [3.606, 0.553, 10.6], [3.875, 4.57, 12.678], [8.631, 5.404, 11.274], [1.985, 8.856, 15.72], [3.541, 6.37, 7.188], [8.438, 3.956, 7.52], [8.842, 9.984, 11.76], [2.795, 9.296, 5.866], [8.801, 2.593, 12.014], [5.598, 9.187, 6.446], [6.187, 0.292, 12.127], [0.24, 7.899, 5.999], [9.943, 8.963, 11.018], [7.571, 3.224, 22.546], [3.554, 5.052, 20.858], [2.155, 6.699, 20.357], [3.799, 3.235, 19.136], [7.57, 10.226, 22.546], [3.732, 1.471, 23.043], [1.241, 8.209, 17.009], [1.067, 6.72, 24.138], [7.614, 1.473, 24.503], [10.099, 6.722, 22.744], [10.098, 3.222, 22.746], [4.795, 5.034, 19.056], [2.361, 4.97, 24.514], [1.067, 3.22, 24.139], [2.811, 4.819, 16.871], [3.548, 8.467, 20.836], [3.023, 1.464, 20.954], [7.614, 4.972, 24.501], [6.321, 3.219, 24.133], [0.807, 9.485, 14.822], [8.984, 4.971, 23.031], [2.319, 3.338, 20.5], [4.865, 1.802, 18.088], [7.549, 10.3, 20.445], [10.421, 1.47, 24.559], [4.943, 3.352, 12.875], [7.355, 10.494, 14.913], [5.175, 1.469, 24.564], [4.25, 8.469, 13.282], [5.856, 3.727, 17.898], [1.067, 10.219, 24.139], [10.42, 4.971, 24.56], [2.321, 6.724, 22.557], [8.492, 3.422, 18.911], [10.116, 4.782, 19.277], [8.767, 4.986, 20.925], [7.007, 7.142, 16.72], [10.097, 10.22, 22.748], [8.984, 8.466, 14.016], [6.203, 1.453, 19.965], [4.845, 10.22, 22.751], [6.321, 6.719, 24.132], [2.362, 1.474, 24.515], [5.174, 8.469, 24.564], [7.665, 10.275, 16.888], [8.984, 1.471, 23.031], [7.648, 5.321, 16.206], [2.319, 3.225, 22.556], [7.572, 6.724, 22.546], [4.86, 8.467, 19.008], [6.819, 1.492, 17.399], [2.362, 8.472, 24.513], [3.734, 8.47, 23.041], [8.738, 8.451, 20.868], [7.517, 6.709, 20.369], [5.174, 4.97, 24.564], [7.613, 8.472, 24.5], [6.241, 4.905, 20.449], [2.405, 10.161, 20.276], [7.332, 3.082, 20.47], [10.42, 8.469, 24.561], [4.845, 3.22, 22.751], [6.09, 9.074, 17.482], [6.321, 10.219, 24.133], [8.985, 8.47, 23.03], [10.251, 4.097, 17.149], [1.639, 10.487, 12.484], [6.293, 8.572, 20.354], [4.846, 6.719, 22.749], [3.732, 4.97, 23.042], [2.319, 10.226, 22.557], [3.642, 6.786, 18.888], [1.081, 8.428, 20.336], [8.585, 8.377, 16.774], [0.764, 2.953, 19.316], [3.142, 9.146, 11.641], [2.415, 3.99, 13.142], [2.854, 7.508, 15.212], [8.108, 1.886, 13.308], [2.022, 1.956, 12.736], [4.773, 1.656, 15.951], [1.329, 5.764, 16.264], [2.882, 1.637, 17.284], [9.522, 10.496, 14.197], [5.878, 1.551, 13.809], [3.755, 0.95, 13.887], [8.827, 6.534, 18.875], [0.773, 1.822, 17.397], [5.545, 7.277, 15.387], [8.615, 1.493, 20.978], [10.18, 8.464, 18.652], [4.021, 10.312, 18.967], [1.728, 1.723, 15.128], [1.023, 0.054, 18.838], [8.591, 10.152, 18.777], [7.927, 3.422, 16.844]]}, "structure_after_r2SCAN": {"cell_angstrom": [10.5, 10.5, 30.0], "elements": "O O O O O O Si O Si Si Si O O O O O Si Si Si O O O O O O Si Si Si O O O Si O O O O Si O O O O Si O O O O Si Si O O Si Si O O Si O O O O O Si Si Si Si O O O Si O O O Si O O Hf O O Hf O Hf O O O Hf O Hf O O O O Hf O Hf Hf Hf Hf O O O O O O Hf O O O Hf O Hf O O O O Hf O O Hf Hf O O O Hf O O Hf O Hf O O O Hf Hf O O O Hf Hf O O O O Hf O O O O O Ce O O O Ce O Ce O Ce Ce O O Ce O O Ce O O O O Ce", "tags": "101110011011010001010010011000100001011110010000100011110011111001010101211122122221221112212111211211222111121122221212211221122111221221112221111111111111111111111111", "positions_angstrom": [[8.125, 2.269, 10.497], [5.072, 6.774, 6.734], [3.704, 7.563, 10.257], [8.26, 4.14, 12.136], [9.261, 1.22, 16.21], [7.881, 7.636, 6.396], [1.552, 8.604, 6.739], [6.66, 8.443, 11.137], [3.173, 6.065, 9.936], [4.148, 9.952, 6.571], [7.147, 9.98, 11.222], [0.241, 8.239, 12.181], [2.979, 3.093, 6.641], [9.032, 6.45, 12.412], [3.766, 5.393, 8.463], [9.77, 1.144, 8.828], [4.413, 2.364, 6.872], [9.882, 7.403, 13.392], [8.202, 1.289, 9.232], [1.516, 6.319, 9.95], [1.189, 4.68, 8.222], [5.832, 3.13, 6.564], [10.174, 2.142, 12.287], [2.469, 7.542, 7.603], [9.342, 5.638, 5.675], [4.143, 7.479, 14.355], [3.018, 1.34, 15.589], [9.357, 4.074, 6.122], [6.7, 7.83, 8.588], [0.802, 9.751, 7.602], [9.792, 5.032, 10.189], [0.252, 5.694, 9.084], [4.373, 0.968, 6.024], [9.897, 6.681, 8.083], [2.63, 5.498, 6.14], [7.393, 6.007, 10.404], [3.447, 0.871, 9.025], [7.401, 10.457, 9.692], [0.524, 9.753, 10.131], [3.687, 5.079, 11.118], [8.979, 8.071, 10.063], [7.42, 2.819, 6.844], [1.883, 1.278, 8.842], [4.038, 6.011, 13.659], [0.444, 3.66, 6.034], [4.423, 2.023, 8.46], [1.805, 4.212, 6.766], [0.62, 0.262, 8.842], [0.258, 6.616, 14.468], [3.784, 10.035, 8.164], [9.432, 7.019, 6.543], [6.34, 7.835, 7.01], [2.865, 10.247, 16.033], [0.572, 6.659, 18.602], [7.4, 7.563, 9.998], [0.736, 5.357, 20.683], [8.34, 2.939, 5.436], [7.462, 1.465, 7.777], [5.827, 7.036, 18.407], [3.624, 0.554, 10.584], [3.796, 4.698, 12.718], [8.637, 5.416, 11.269], [1.804, 9.1, 15.662], [3.541, 6.37, 7.188], [8.438, 3.956, 7.52], [8.774, 10.015, 11.747], [2.795, 9.296, 5.866], [8.654, 2.596, 12.02], [5.598, 9.187, 6.446], [6.11, 0.313, 12.063], [0.24, 7.899, 5.999], [9.888, 9.001, 11.025], [7.257, 3.603, 22.43], [3.261, 5.459, 20.686], [1.871, 7.078, 20.281], [3.676, 3.525, 19.147], [7.257, 10.604, 22.431], [3.419, 1.849, 22.928], [1.014, 8.447, 16.913], [0.753, 7.098, 24.023], [7.301, 1.851, 24.388], [9.785, 7.1, 22.629], [9.784, 3.6, 22.631], [4.377, 5.42, 18.736], [2.048, 5.349, 24.399], [0.754, 3.598, 24.023], [2.889, 5.253, 17.165], [3.27, 8.86, 20.751], [2.713, 1.833, 20.86], [7.3, 5.351, 24.386], [6.008, 3.598, 24.017], [0.68, 9.698, 14.682], [8.671, 5.35, 22.915], [2.084, 3.708, 20.389], [4.679, 2.173, 17.995], [7.294, 10.661, 20.35], [10.107, 1.849, 24.444], [4.898, 3.529, 12.979], [7.127, 10.607, 14.885], [4.861, 1.848, 24.449], [4.135, 8.618, 13.219], [5.569, 4.131, 17.629], [0.754, 10.598, 24.024], [10.107, 5.35, 24.445], [2.007, 7.102, 22.442], [8.221, 3.793, 18.764], [9.848, 5.109, 19.2], [8.47, 5.336, 20.801], [6.845, 7.546, 16.715], [9.783, 10.598, 22.632], [8.845, 8.484, 13.996], [5.976, 1.807, 19.759], [4.532, 10.599, 22.636], [6.008, 7.098, 24.017], [2.048, 1.852, 24.4], [4.86, 8.848, 24.448], [7.465, 10.669, 16.866], [8.671, 1.849, 22.916], [7.523, 5.788, 16.09], [2.006, 3.603, 22.44], [7.258, 7.103, 22.43], [4.582, 8.862, 18.923], [6.683, 1.954, 17.201], [2.048, 8.851, 24.397], [3.42, 8.848, 22.926], [8.465, 8.824, 20.731], [7.164, 7.028, 20.237], [4.861, 5.349, 24.448], [7.3, 8.85, 24.385], [5.956, 5.249, 20.212], [2.138, 10.539, 20.171], [7.044, 3.487, 20.341], [10.106, 8.848, 24.445], [4.532, 3.599, 22.636], [5.905, 9.491, 17.45], [6.008, 10.598, 24.018], [8.671, 8.849, 22.915], [10.117, 4.454, 17.046], [1.628, 10.55, 12.349], [6.014, 8.925, 20.266], [4.532, 7.098, 22.634], [3.419, 5.348, 22.927], [2.006, 10.605, 22.441], [3.305, 7.269, 18.787], [0.802, 8.818, 20.241], [8.435, 8.801, 16.73], [0.536, 3.312, 19.207], [2.983, 9.162, 11.536], [2.322, 4.098, 13.073], [2.712, 7.766, 15.188], [7.879, 1.941, 13.284], [1.855, 2.059, 12.734], [4.6, 1.818, 15.903], [1.235, 6.101, 16.405], [2.682, 2.026, 17.209], [9.273, 10.563, 14.171], [5.672, 1.571, 13.758], [3.532, 1.116, 13.909], [8.465, 6.893, 18.717], [0.522, 2.138, 17.289], [5.377, 7.549, 15.385], [8.319, 1.872, 20.87], [9.89, 8.834, 18.589], [3.767, 10.705, 18.899], [1.527, 1.961, 15.078], [0.784, 0.411, 18.694], [8.389, 10.573, 18.711], [7.64, 3.876, 16.692]]}, "run_times": ["melt and quench of 2 cells with the learned potential PET-MAD, 64 runs (168 atoms): 2,114 to 5,692 s each on 4 vCPUs (AMD EPYC, Intel Xeon).", "r²SCAN relaxation, 128 runs (168 atoms): 595 to 18,327 s each on 16 vCPUs (AMD EPYC, Intel Xeon).", "HSE06 single point, 4 runs (168 atoms): 548 to 1,435 s each on 16 vCPUs (AMD EPYC, Intel Xeon)."]}